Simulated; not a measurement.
{"formula": "Na2S", "space_group": "Fm-3m", "property": "point defect", "of": {"defect": "Ni on Na's site"}, "method": {"name": "r²SCAN supercell at one k-point, searched from several starting structures in PBEsol, corrected for its size, and set against HSE06's band edges", "program": "VASP 6.6.1, with our DFT code for the band edges and the permittivity, and pydefect 0.10.1 for the correction", "known_error": "Twenty-nine levels of Ti to Cu, nearly all in tetrahedral semiconductors, were 0.2 eV from measured ones on average, but both in gaps of over 3.5 eV were 0.8 too high; formation energies were 0.5 eV off for Schottky and Frenkel pairs, nearly all in halides, and a like calculation of neutral oxygen vacancies was 0.8 eV off."}, "notes": ["The remaining notes are on the crystal's structure and ground state.", "The gap in r²SCAN is typically 20 to 30% too narrow, by our tests."], "caution": "Some of these results are doubtful; see the notes after them.", "structure": {"cell": {"a": 6.509}, "sites": [["Na", "8c", 0.25, 0.25, 0.25], ["S", "4a", 0, 0, 0]], "relaxed_in": "r²SCAN", "starting_structure": "a measured one from the Crystallography Open Database"}, "values": {"host_band_gap_eV": 3.53, "stable_charges": [2, 1, 0, -1], "transition_levels": [{"charges": "+2/+1", "above_valence_band_eV": 0.17, "below_conduction_band_eV": 3.36}, {"charges": "+1/0", "above_valence_band_eV": 1.84, "below_conduction_band_eV": 1.69}, {"charges": "0/-1", "above_valence_band_eV": 3.4, "below_conduction_band_eV": 0.13}], "formation_energy_with_fermi_level_at_valence_band_top_eV": {"+2": -0.56, "+1": -0.4, "0": 1.45, "-1": 4.84}, "formation_energy_with_fermi_level_in_mid_gap_eV": 1.37, "growth_for_these_energies": {"favours_the_defect": "most", "chemical_potentials_from_elements_at_0_K_eV": {"Ni": 0.0, "Na": -1.37}, "in_equilibrium_with": ["elemental Ni", "solid Ni₃S₂ from the Materials Project"]}, "unpaired_electrons": {"+2": 3, "+1": 2, "0": 1, "-1": 0}, "capture_of_a_carrier": {"charge_before": 0, "captures": "hole", "zero_phonon_line_eV": 1.84, "relaxation_energy_eV": 0.81, "mean_phonon_energy_meV": 23, "huang_rhys_factor": 35.0, "classical_barrier_to_nonradiative_capture_eV": 0.33, "emission_peak_if_radiative_eV": 1.03, "emission_width_at_300_K_eV": 0.5}}, "ground_state": {"method": "r²SCAN", "program": "our DFT code", "energy_above_hull_meV_per_atom": 0, "magnetic_order": "none"}, "notes_on_the_results": {"notes": ["Charges from +3 to −1 were calculated, in a supercell of 48 atoms whose images lie 11.3 Å apart. There, at one mean-value k-point, away from Γ, VASP relaxed 30 defect structures with PBEsol, and then, with r²SCAN, the best at each charge that the defect held. A relaxation stops, often at its first step in the second functional, once it is predicted to gain under 4 meV more in the first or 8 meV in the second, and that gain is counted. One that runs out of steps may have up to 50 meV left. The size correction (after Kumagai and Oba) uses a static permittivity of 6.2.", "Aligned by the mean electrostatic potential, HSE06's valence-band top lies 0.42 eV below r²SCAN's, and its conduction-band bottom level with r²SCAN's, whose gap is 3.11 eV with the supercell's settings. Unless it is said below, a deep level stays put while those edges move, so its depth changes by that edge's shift.", "At a charge of +1, with two unpaired electrons and 88% of the atoms' spin on one Ni, it has 4 S at 2.41 to 2.62 Å and 6 Na at 3.31 Å, where Na had 4 S at 2.82 Å and 6 Na at 3.25 Å. At a charge of 0, with one unpaired electron and 95% of the atoms' spin on one Ni, it has 3 S at 2.36 to 2.41 Å and 3 Na at 2.94 to 3.00 Å, where Na had 4 S at 2.82 Å and 6 Na at 3.25 Å (of which 3 Na are now 3.53 to 3.57 Å away and 1 S is now 3.94 Å away), and lies 0.9 Å off the site. At a charge of +2, with three unpaired electrons and 68% of the atoms' spin on one Ni, it has 4 S at 2.33 Å and 6 Na at 3.34 Å, where Na had 4 S at 2.82 Å and 6 Na at 3.25 Å. At a charge of −1, it has 2 S at 2.18 Å and 5 Na at 2.49 to 3.27 Å, where Na had 4 S at 2.82 Å and 6 Na at 3.25 Å (of which 1 Na is now 3.99 Å away and 2 S are now 3.98 Å away), and lies 1.3 Å off the site.", "At a charge of 0 the defect can capture a hole from the valence-band top, which frees 1.84 eV. The atoms then move, by 7.8 amu^½ Å in mass-weighted distance, and give 0.81 eV to phonons, so the emission peaks at 1.03 eV. Of that relaxation, 0.28 eV is the correction for the cell's size, mostly for the ions' polarisation beyond it. The motion and its forces are only those within the cell. By the forces that set off that motion, the phonons' mean energy is 23 meV, and so the Huang–Rhys factor is 35. That makes the band 0.32 eV wide at half its height in the cold, and 0.50 eV at 300 K. The two states' parabolas cross 0.33 eV up, which is the classical barrier to capture without light. Any error in HSE06's gap passes into these energies. Stiff modes rule the phonons' mean energy, so the Huang–Rhys factor is a lower bound. This isn't the light of a transition within Ni's own d or f shells, which wasn't calculated. The hole is taken from its band's edge, though by this method it first traps itself in this crystal, by 0.32 eV, which would lower the zero-phonon line by as much. In our tests in GaN, this method's emission peaks were 0.15 to 0.9 eV too low.", "Where Ni has a partly filled d or f shell, its levels are less sure, since r²SCAN misplaces such a shell. That near the valence-band top, and at so high a charge, (+2/+1) may not lie in the gap at all, given the error of the correction for the cell's size.", "With the Fermi level less than 0.40 eV above the valence-band top its energy is below zero, so it would form until it had pushed the Fermi level back.", "The level (+2/+1) lies inside r²SCAN's own valence band, and would leave the gap if it moved with that edge to HSE06's. By this method, the last hole at a charge of +2 is bound hardly more deeply, if at all, than one that traps itself in the perfect crystal, which gains 0.32 eV with its self-interaction avoided. So it may belong or pass to the host, and that charge may not be stable. Only the nearest neighbours are listed, so longer bonds may be left out. HSE06 often makes so wide a gap too narrow, by a few tenths of an eV or, in the widest, by over 2 eV, so levels may lie further from one edge or both than is given, and one just inside the true gap may be missed. The edges' error also passes into the formation energies of charged states, and of those with a shallow or localised carrier.", "The remaining notes are on the crystal's structure and ground state.", "Learned potentials relaxed some other structures of this formula and put them higher, and DFT didn't calculate them, so one may still be lower."]}, "run_times": {"this_property": ["Our DFT code, r²SCAN single point (3 atoms, 5×5×5 k-mesh): 5 s on 4 vCPUs (AMD EPYC).", "Our DFT code, HSE06 single point with band energies (3 atoms, 4×4×4 k-mesh, bands at 1 k-point): 8 s on 16 vCPUs (AMD EPYC).", "Our DFT code, r²SCAN single point with band energies (3 atoms, 7×7×7 k-mesh, bands at 4 k-points): 5 s on 4 vCPUs (AMD EPYC).", "Our DFT code, r²SCAN DFPT Γ-point phonons, permittivity and Born charges with their ground state (3 atoms, 5×5×5 k-mesh, further k-points of its own for the field's response): 16 s on 4 vCPUs (Intel Xeon).", "pydefect, finite-size charge corrections, 32 runs: 2 to 4 s each on 4 vCPUs, summing to 84 s.", "Its runs, timed or not, include those on the perfect crystal, and any on an element, but not those behind its hull of competing phases."]}}